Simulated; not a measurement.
{"material": "amorphous SiO₂/largely crystalline HfO₂ with an oxide layer of 75% Ta and 25% V", "family": "dipole layers between amorphous silica and largely crystalline hafnia", "design": {"dopant": "Ta", "codopant": "V", "share": 25}, "added_cations_1e14_per_cm2": {"Ta": 5.44, "V": 1.81}, "method": "Learned potentials made this structure. NEP89 quenched the two films, and PET-MAD relaxed them, and then, with every mass set to 25 u, melted the middle of the stack at 5000 K, held it at 3200 K for 4.5 ps, cooled it to 1400 K in 9 ps and then to 100 K, and relaxed it. r²SCAN at 500 eV (PAW, Γ point, dipole correction) then relaxed it for up to 12 steps, towards 0.12 eV/Å. Atoms tagged 0 stayed where the potentials put them, and those tagged 2 moved as one body. The undoped stacks' and crystalline oxides' values were calculated beforehand in the DFT code, with the same PAW files. A threshold shift is the vacuum step of a blank, which is the same stack with a layer of HfO₂, less this stack's.", "check_against_measurements": "This method missed its check: for six elements, differences between mean shifts were 0.32 V off, where 0.25 was allowed and predicting no change gives 0.44. That supports a large change's direction, and not its size. The other quantities are unchecked. No measured shift was compared for V.", "limits": "There is no silicon channel, gate metal or fixed charge, and the layer was put at the interface by hand. The potentials have no explicit long-range electrostatics. PET-MAD's energies favour large dipoles more than r²SCAN's do, so it probably exaggerates differences between layers. The slab's free faces can set its gap. The melt's height is fixed by an assumed volume for each oxide, which the added thickness mostly repeats.", "note": "This is one small glass. Its step scatters from glass to glass by 0.6 to 1.2 V, depending on the layer, so only the mean of many is a prediction. A state's shares are as the DFT code divides it among the atoms, and another division would give other shares.", "zero_of_the_shifts": "The blank only adds HfO₂ to HfO₂, which should shift nothing, yet its vacuum step lies 0.26 ± 0.05 V from that of the stack with no layer, for an unknown cause. So the zero of these shifts is unsure by about that much, and those from the blank were mostly more negative than the measured ones. This layer's mean shift is negative from the blank and positive from the stack with no layer, so the calculation doesn't show which way it moves a threshold.", "threshold_shift_of_all_cells_V": {"mean": -0.199, "standard_error": 0.051, "cells": 126, "mean_from_the_stack_with_no_layer": 0.058}, "r2SCAN": {"vacuum_step_hafnia_less_silica_eV": -1.389, "slab_gap_eV": 2.38, "highest_filled_state_shares": {"O": 0.95, "Si": 0.0, "Hf": 0.04, "Ta": 0.01, "V": 0.0}, "lowest_empty_state_shares": {"O": 0.25, "Si": 0.01, "Hf": 0.01, "Ta": 0.02, "V": 0.72}, "threshold_shift_V": 0.218, "largest_force_left_eV_per_angstrom": 0.083, "dopants": {"Ta": {"effective_coordination_number": 5.04, "oxygen_bond_angstrom": 1.94, "share_of_its_oxygens_on_Si": 0.13, "share_of_its_oxygens_on_Hf": 0.77}, "V": {"effective_coordination_number": 3.96, "oxygen_bond_angstrom": 1.727, "share_of_its_oxygens_on_Si": 0.22, "share_of_its_oxygens_on_Hf": 0.44}}, "Si_O_Si_bridges": 44, "oxygens_on_one_Si": 8, "O_O_bonds": 0}, "structure_from_the_learned_potentials": {"cell_angstrom": [10.5, 10.5, 30.0], "elements": "O O O O O Si Si O O O O O O O Si O O Si O O O Si Si Si Si O O Si O O O Si O Si O O O O O O O Si O O O Si O Si O O Si Si O O Si O Si O O Si Si O O O Si O Si O O Si O Si Hf Hf Hf Hf Hf O O O O Hf O O Hf O Hf Hf Hf O O O O Hf O Hf O O O O O O O O O O O O O O O Hf Hf O Hf O Hf O O O Hf O Hf O O O O Hf O Hf O Hf Hf Hf O O O O O O O O O Hf O Ta O O O O O O Ta O O O Ta O O O Ta O O O O O V Ta O Ta V O", "tags": "1110111100111110000111101000101100000110110110000100000100101100011000012121212121222121221112221112222122112112122122121111221111112122122122111111111111111111111111111111", "positions_angstrom": [[6.117, 6.536, 15.036], [2.36, 7.32, 10.42], [2.091, 4.67, 10.159], [6.349, 4.383, 5.869], [6.86, 8.981, 9.378], [2.802, 5.879, 10.98], [1.729, 4.245, 13.11], [4.354, 5.534, 10.747], [3.03, 7.819, 6.222], [0.044, 4.913, 8.6], [0.062, 0.466, 9.804], [7.789, 2.986, 12.741], [7.591, 9.016, 12.058], [6.91, 5.062, 11.49], [3.057, 10.236, 12.209], [4.617, 9.996, 6.39], [5.6, 1.878, 5.876], [1.66, 4.864, 8.656], [2.139, 3.711, 7.624], [2.223, 5.664, 12.464], [5.677, 7.257, 12.047], [6.66, 3.482, 11.664], [2.475, 8.685, 9.544], [7.954, 4.515, 6.134], [5.841, 6.15, 10.916], [3.749, 8.804, 8.57], [10.024, 2.492, 7.555], [2.183, 3.877, 6.003], [6.536, 2.82, 10.165], [4.959, 3.397, 7.949], [8.047, 0.532, 10.386], [0.193, 0.507, 13.115], [3.728, 3.622, 5.573], [8.817, 10.15, 6.27], [9.662, 0.844, 5.538], [1.021, 2.878, 5.408], [1.15, 9.013, 8.568], [2.668, 3.082, 12.475], [6.381, 6.491, 9.432], [2.187, 6.271, 8.061], [0.006, 1.448, 14.428], [3.98, 2.436, 11.788], [5.723, 0.973, 8.348], [9.326, 8.686, 10.1], [2.749, 9.752, 10.715], [6.803, 7.678, 8.42], [1.872, 5.429, 5.594], [10.202, 9.527, 9.052], [5.679, 7.827, 7.252], [4.176, 0.888, 12.19], [5.149, 3.364, 6.321], [10.038, 2.383, 5.927], [9.385, 9.998, 7.771], [8.171, 4.303, 7.749], [5.798, 0.552, 6.766], [4.02, 2.381, 10.146], [9.48, 3.697, 8.497], [8.848, 3.365, 5.387], [1.703, 0.431, 12.705], [4.233, 8.568, 7.056], [7.893, 9.411, 10.56], [9.298, 2.911, 9.93], [7.244, 10.468, 6.386], [8.555, 5.945, 5.617], [9.135, 7.288, 6.336], [10.112, 9.535, 13.39], [5.322, 2.36, 9.156], [8.223, 7.359, 7.695], [0.26, 7.228, 6.514], [1.817, 6.752, 6.55], [8.934, 8.699, 5.535], [9.421, 1.381, 10.49], [0.946, 1.394, 24.176], [1.877, 8.592, 20.488], [3.541, 3.145, 23.092], [4.292, 4.981, 20.292], [8.789, 6.644, 23.068], [0.605, 7.09, 20.027], [2.424, 4.893, 22.796], [1.38, 0.026, 20.902], [7.669, 4.895, 22.784], [10.305, 1.082, 16.582], [4.912, 3.149, 24.565], [7.354, 10.139, 24.602], [6.206, 1.393, 24.188], [3.754, 9.909, 21.036], [3.542, 6.646, 23.089], [6.054, 2.844, 18.044], [8.787, 10.144, 23.067], [2.098, 3.142, 24.613], [3.616, 0.227, 18.559], [3.447, 6.746, 21.039], [9.57, 0.839, 18.496], [6.206, 4.894, 24.185], [10.156, 3.144, 24.543], [0.95, 4.892, 24.178], [9.115, 4.664, 14.841], [5.912, 6.438, 20.27], [6.142, 9.468, 14.53], [4.951, 1.401, 22.606], [4.951, 8.395, 22.605], [7.355, 6.644, 24.599], [2.096, 6.645, 24.605], [3.992, 9.002, 16.258], [7.67, 8.394, 22.781], [10.198, 1.398, 22.587], [9.496, 5.606, 18.632], [1.582, 2.066, 19.419], [10.199, 8.398, 22.588], [9.674, 3.219, 20.682], [0.501, 2.907, 17.209], [6.208, 8.392, 24.183], [9.592, 4.408, 16.822], [7.354, 3.146, 24.601], [0.95, 8.395, 24.176], [6.214, 4.028, 19.755], [3.539, 10.148, 23.088], [4.91, 10.148, 24.56], [7.875, 3.984, 17.958], [2.095, 10.145, 24.609], [6.787, 7.899, 13.538], [8.566, 6.118, 20.806], [3.249, 1.277, 20.198], [3.568, 9.22, 13.369], [10.157, 6.646, 24.543], [4.91, 6.646, 24.565], [1.663, 0.334, 16.585], [4.946, 8.246, 20.451], [1.011, 9.258, 18.745], [2.272, 3.661, 18.238], [3.729, 3.125, 21.011], [10.464, 5.125, 20.493], [8.787, 3.145, 23.068], [10.406, 1.324, 20.377], [2.423, 1.397, 22.793], [10.198, 4.893, 22.59], [4.326, 0.911, 15.078], [2.425, 8.398, 22.795], [4.949, 4.899, 22.605], [4.088, 2.627, 18.546], [10.154, 10.15, 24.542], [7.67, 1.394, 22.79], [1.833, 4.637, 19.882], [10.403, 7.59, 18.067], [4.035, 5.189, 18.319], [9.256, 3.075, 13.936], [10.083, 6.561, 16.313], [0.183, 3.781, 12.872], [6.427, 9.361, 19.838], [3.397, 8.276, 19.112], [1.288, 5.149, 17.249], [1.714, 7.791, 16.973], [7.447, 5.508, 19.313], [3.569, 6.23, 15.852], [5.633, 3.962, 16.386], [9.794, 1.392, 12.09], [7.95, 10.176, 19.131], [9.884, 9.413, 16.037], [8.653, 7.519, 14.203], [8.698, 8.633, 18.39], [5.308, 5.779, 16.507], [1.015, 7.478, 14.376], [6.894, 1.062, 18.278], [8.825, 10.464, 20.8], [8.878, 2.452, 15.834], [6.643, 6.381, 17.815], [10.026, 8.345, 14.689], [2.641, 9.528, 17.529], [5.243, 3.235, 12.388], [1.694, 6.247, 15.728], [4.48, 9.857, 14.803], [1.757, 4.572, 14.696]]}, "structure_after_r2SCAN": {"cell_angstrom": [10.5, 10.5, 30.0], "elements": "O O O O O Si Si O O O O O O O Si O O Si O O O Si Si Si Si O O Si O O O Si O Si O O O O O O O Si O O O Si O Si O O Si Si O O Si O Si O O Si Si O O O Si O Si O O Si O Si Hf Hf Hf Hf Hf O O O O Hf O O Hf O Hf Hf Hf O O O O Hf O Hf O O O O O O O O O O O O O O O Hf Hf O Hf O Hf O O O Hf O Hf O O O O Hf O Hf O Hf Hf Hf O O O O O O O O O Hf O Ta O O O O O O Ta O O O Ta O O O Ta O O O O O V Ta O Ta V O", "tags": "1110111100111110000111101000101100000110110110000100000100101100011000012121212121222121221112221112222122112112122122121111221111112122122122111111111111111111111111111111", "positions_angstrom": [[5.981, 6.718, 14.93], [2.373, 7.324, 10.409], [2.081, 4.675, 10.163], [6.349, 4.383, 5.869], [6.849, 9.0, 9.345], [2.816, 5.884, 10.961], [1.752, 4.283, 13.112], [4.356, 5.516, 10.702], [3.03, 7.819, 6.222], [0.044, 4.913, 8.6], [0.079, 0.478, 9.778], [7.796, 3.018, 12.691], [7.507, 9.149, 12.013], [6.875, 5.097, 11.509], [3.015, 10.234, 12.226], [4.617, 9.996, 6.39], [5.6, 1.878, 5.876], [1.66, 4.864, 8.656], [2.139, 3.711, 7.624], [2.277, 5.685, 12.462], [5.615, 7.332, 11.957], [6.644, 3.513, 11.645], [2.473, 8.694, 9.544], [7.954, 4.515, 6.134], [5.822, 6.17, 10.891], [3.749, 8.804, 8.57], [10.024, 2.492, 7.555], [2.183, 3.877, 6.003], [6.532, 2.857, 10.146], [4.959, 3.397, 7.949], [8.054, 0.577, 10.308], [0.129, 0.518, 13.113], [3.728, 3.622, 5.573], [8.817, 10.15, 6.27], [9.662, 0.844, 5.538], [1.021, 2.878, 5.408], [1.15, 9.013, 8.568], [2.68, 3.098, 12.502], [6.399, 6.486, 9.42], [2.187, 6.271, 8.061], [-0.07, 1.518, 14.389], [3.971, 2.438, 11.787], [5.723, 0.973, 8.348], [9.308, 8.717, 10.112], [2.713, 9.756, 10.729], [6.803, 7.678, 8.42], [1.872, 5.429, 5.594], [10.202, 9.527, 9.052], [5.679, 7.827, 7.252], [4.13, 0.891, 12.195], [5.149, 3.364, 6.321], [10.038, 2.383, 5.927], [9.385, 9.998, 7.771], [8.171, 4.303, 7.749], [5.798, 0.552, 6.766], [4.02, 2.373, 10.147], [9.48, 3.697, 8.497], [8.848, 3.365, 5.387], [1.656, 0.385, 12.764], [4.233, 8.568, 7.056], [7.873, 9.467, 10.513], [9.307, 2.935, 9.932], [7.244, 10.468, 6.386], [8.555, 5.945, 5.617], [9.135, 7.288, 6.336], [9.972, 9.598, 13.43], [5.319, 2.362, 9.152], [8.223, 7.359, 7.695], [0.26, 7.228, 6.514], [1.817, 6.752, 6.55], [8.934, 8.699, 5.535], [9.439, 1.397, 10.452], [0.845, 1.652, 24.062], [1.762, 8.833, 20.376], [3.44, 3.403, 22.977], [4.182, 5.225, 20.164], [8.688, 6.903, 22.954], [0.481, 7.338, 19.926], [2.323, 5.151, 22.681], [1.261, 0.269, 20.775], [7.568, 5.154, 22.669], [10.244, 1.209, 16.516], [4.81, 3.407, 24.45], [7.253, 10.397, 24.487], [6.105, 1.651, 24.073], [3.64, 10.158, 20.922], [3.441, 6.904, 22.974], [5.958, 3.068, 17.946], [8.686, 10.402, 22.953], [1.997, 3.4, 24.498], [3.44, 0.483, 18.45], [3.34, 6.994, 20.924], [9.487, 1.035, 18.417], [6.105, 5.152, 24.07], [10.055, 3.402, 24.429], [0.849, 5.15, 24.064], [9.162, 4.796, 14.732], [5.796, 6.687, 20.121], [6.132, 9.682, 14.493], [4.85, 1.659, 22.492], [4.85, 8.653, 22.49], [7.254, 6.903, 24.485], [1.996, 6.903, 24.491], [4.023, 9.14, 16.259], [7.569, 8.652, 22.666], [10.097, 1.656, 22.472], [9.39, 5.842, 18.49], [1.462, 2.347, 19.353], [10.098, 8.656, 22.474], [9.543, 3.475, 20.566], [0.428, 3.062, 17.114], [6.106, 8.65, 24.069], [9.508, 4.544, 16.724], [7.253, 3.404, 24.487], [0.849, 8.654, 24.061], [6.096, 4.271, 19.636], [3.438, 10.406, 22.973], [4.809, 10.406, 24.445], [7.776, 4.189, 17.862], [1.994, 10.403, 24.494], [6.652, 8.067, 13.467], [8.449, 6.351, 20.679], [3.126, 1.527, 20.099], [3.584, 9.239, 13.385], [10.056, 6.904, 24.428], [4.809, 6.904, 24.45], [1.586, 0.471, 16.436], [4.841, 8.494, 20.358], [0.922, 9.466, 18.618], [2.156, 3.882, 18.11], [3.605, 3.388, 20.904], [10.348, 5.38, 20.363], [8.686, 3.403, 22.954], [10.289, 1.581, 20.278], [2.322, 1.655, 22.679], [10.097, 5.151, 22.476], [4.236, 1.044, 15.04], [2.324, 8.656, 22.68], [4.848, 5.157, 22.491], [3.983, 2.874, 18.458], [10.053, 10.408, 24.427], [7.569, 1.652, 22.676], [1.713, 4.9, 19.724], [10.298, 7.837, 17.936], [3.929, 5.433, 18.173], [9.263, 3.168, 13.865], [9.955, 6.843, 16.149], [0.215, 3.824, 12.816], [6.322, 9.604, 19.767], [3.298, 8.515, 19.007], [1.089, 5.352, 17.125], [1.638, 7.965, 16.847], [7.339, 5.745, 19.183], [3.46, 6.42, 15.69], [5.528, 4.16, 16.278], [9.8, 1.417, 12.047], [7.848, 10.398, 19.047], [9.788, 9.501, 16.046], [8.481, 7.618, 14.138], [8.581, 8.836, 18.342], [5.179, 5.971, 16.411], [0.887, 7.556, 14.231], [6.794, 1.291, 18.194], [8.706, 10.718, 20.713], [8.83, 2.617, 15.77], [6.538, 6.6, 17.676], [9.868, 8.351, 14.726], [2.58, 9.7, 17.421], [5.246, 3.219, 12.384], [1.599, 6.414, 15.599], [4.465, 9.995, 14.789], [1.728, 4.639, 14.689]]}, "run_times": ["melt and quench of 2 cells with the learned potential PET-MAD, 64 runs (172 atoms): 2,149 to 5,078 s each on 4 vCPUs (AMD EPYC, Intel Xeon).", "r²SCAN relaxation, 128 runs (172 atoms): 144 to 738 s each on 16 vCPUs (AMD EPYC, Intel Xeon).", "HSE06 single point, 4 runs (172 atoms): 580 to 1,245 s each on 16 vCPUs (AMD EPYC, Intel Xeon)."]}